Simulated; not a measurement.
{"formula": "Y3SbO7", "space_group": "P-1", "property": "relaxed structure and formation energy", "method": {"name": "r²SCAN", "program": "dft", "known_error": "On oxides and halides in our tests, it missed measured formation enthalpies by 0.07 eV per atom and volumes by 1% on average. Its competing phases and elements may have used any of our builds. Put on one zero, their energies agreed within 0.13 meV per atom in nine of ten, but about one magnetic run in fifty ended in another state."}, "notes": ["A learned potential took the relaxation's first steps, and DFT finished it. No distortion of lower symmetry was looked for, except any that an order of spins or orbitals brings, so the crystal may be unstable against one.", "The values with spin–orbit coupling rest on a further run, with no atom moved. All the others leave it out.", "The hull is built from a list of measured and predicted phases of these elements, in the same method. Most of those were relaxed by a learned potential and then loosely by DFT, which in a few left the potential's cell as it was.", "In our tests the cohesive energies of 22 transition metals missed by 0.4 eV per atom on average, and a compound carries its elements' errors in proportion.", "A label such as Y1 counts that element's sites, in the structure's order.", "The formation energy is relative to hcp Y (ferromagnetic in r²SCAN, unlike the real metal; the moments lower that metal by about 40 meV per Y atom), rhombohedral Sb and O₂ molecules.", "The gap in r²SCAN is typically 20 to 30% too narrow, by our tests."], "structure": {"cell": {"a": 6.373, "b": 6.429, "c": 7.508, "alpha": 73.21, "beta": 89.81, "gamma": 81.93}, "sites": [["Y", "2i", 0.262, 0.4721, 0.3858], ["Y", "2i", 0.2647, 0.4652, 0.8831], ["Y", "2i", 0.4602, 0.9947, 0.2514], ["Sb", "1a", 0, 0, 0], ["Sb", "1b", 0, 0, 0.5], ["O", "2i", 0.0713, 0.6684, 0.6106], ["O", "2i", 0.0758, 0.6788, 0.047], ["O", "2i", 0.0971, 0.9356, 0.2669], ["O", "2i", 0.2886, 0.0635, 0.5165], ["O", "2i", 0.2902, 0.0664, 0.9528], ["O", "2i", 0.4412, 0.3513, 0.1656], ["O", "2i", 0.4548, 0.3612, 0.6573]], "relaxed_in": "r²SCAN", "before_relaxation": {"source": "a guess, made by putting other elements into another crystal's structure, and relaxing or resizing it with learned potentials", "space_group": "P-1", "cell": {"a": 6.377, "b": 6.434, "c": 7.517, "alpha": 73.19, "beta": 89.81, "gamma": 81.95}, "sites": [["Y", "2i", 0.2614, 0.473, 0.3853], ["Y", "2i", 0.2642, 0.4658, 0.8829], ["Y", "2i", 0.4611, 0.9951, 0.2514], ["Sb", "1a", 0, 0, 0], ["Sb", "1b", 0, 0, 0.5], ["O", "2i", 0.0717, 0.6676, 0.6102], ["O", "2i", 0.076, 0.6782, 0.0479], ["O", "2i", 0.0975, 0.9352, 0.2669], ["O", "2i", 0.2886, 0.0642, 0.5162], ["O", "2i", 0.2903, 0.0665, 0.9528], ["O", "2i", 0.4409, 0.3516, 0.1653], ["O", "2i", 0.4547, 0.3608, 0.6575]]}}, "values": {"formation_energy_eV_per_atom": -3.242, "energy_above_hull_meV_per_atom": 0, "cohesive_energy_eV_per_atom": 6.41, "band_gap_eV": 4.03, "gap_is_direct": false, "least_direct_gap_eV": 4.08, "density_g_per_cm3": 5.7, "volume_Å3_per_atom": 13.25, "magnetic_order": "none", "formation_energy_with_spin_orbit_eV_per_atom": -3.239, "band_gap_with_spin_orbit_eV": 4.04, "least_direct_gap_with_spin_orbit_eV": 4.08, "dimensions_of_bonding": 3, "is_polar": false, "nearest_neighbours_Å": {"Sb–O": 1.95, "Y–O": 2.18}, "neighbours": {"Y1": "8 O at 2.20 to 2.89 Å [distorted YO₈ cube]", "Y2": "7 O at 2.28 to 2.47 Å", "Y3": "7 O (2 at 2.18, 2 at 2.28 and 3 at 2.39 Å)", "Sb1 and Sb2": "6 O at 1.95 to 2.04 Å [SbO₆ octahedron, angles 83 to 97°]", "O1, O2, O4 and O5": "1 Sb at 1.95 to 2.04 Å and 3 Y at 2.28 to 2.70 Å", "O3": "2 Sb at 1.99 and 2.01 Å (140° apart) and 2 Y at 2.39 and 2.89 Å", "O6": "4 Y at 2.18 to 2.33 Å", "O7": "4 Y at 2.18 to 2.28 Å"}, "shortest_distances_of_other_pairs_Å": {"Y–Sb": 3.47, "Y–Y": 3.53, "Sb–Sb": 3.75}, "lowest_mixture_of_other_formulas": [{"formula": "YSbO4", "space_group": "P-1", "share_of_atoms": 0.545, "formation_energy_eV_per_atom": -2.629, "structure_is_from": "the Materials Project"}, {"formula": "Y2O3", "space_group": "Ia-3", "share_of_atoms": 0.455, "formation_energy_eV_per_atom": -3.871, "structure_is_from": "the Materials Project"}], "energy_above_that_mixture_meV_per_atom": -48}, "notes_on_the_results": {"notes": ["Through its 8 O, Y1 shares edges with 9 Y and 3 Sb. Through its 7 O, Y2 shares edges with 8 Y and 1 Sb, and corners with 1 Y and 2 Sb. Through its 7 O, Y3 shares edges with 7 Y and 2 Sb, and corners with 1 Y and 2 Sb. Through its 6 O, each Sb shares edges with 6 Y, and corners with 4 Y and 2 Sb (Sb–O–Sb 140°).", "Another structure of this formula, one from the Materials Project in space group Cmcm, lies 5 meV per atom below the crystal, which counts as a tie, and has nearly the same volume.", "The relaxed crystal is itself among the listed phases, one built by analogy with a form of Tb₃SbO₇.", "No moments survive from a start with parallel spins.", "The band gap is indirect, from a point near k = (−0.46, 0.1, 0.37) to Γ. The least direct gap lies at Γ. Here k is in the reciprocal axes of the conventional cell."]}, "run_times": {"relaxation_and_ground_state": ["The learned potential PET-MAD, first guess at the structure, which DFT may not use (22 atoms): 13 s on 4 vCPUs (AMD EPYC).", "r²SCAN single point, 2 runs (22 atoms): 9 s (36 k-points, spin-polarised) and 15 s (144 k-points) on 16 vCPUs (AMD EPYC).", "r²SCAN single point (22 atoms, 3×3×3 k-mesh): 13 s on 4 vCPUs (AMD EPYC).", "r²SCAN relaxation (22 atoms, 36 k-points, 5 steps): 10 s on 16 vCPUs (Intel Xeon).", "r²SCAN single point with band energies, 3 runs (22 atoms, 36 k-points): from 9 s (bands at 22 k-points) to 11 s (bands at 150 k-points) on 16 vCPUs (AMD EPYC), summing to 29 s.", "r²SCAN+SOC single point with band energies (22 atoms, 3×3×3 k-mesh, bands at 15 k-points): 21 s on 16 vCPUs (AMD EPYC).", "Together these used 24 vCPU-minutes."]}}